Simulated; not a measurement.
{"formula": "Sr2SnF8", "space_group": "C2/m", "property": "Seebeck coefficient against doping and temperature", "of": {"carriers": "electrons"}, "method": {"name": "Boltzmann equation at a constant relaxation time, on HSE06's bands with spin–orbit coupling, as our own script fitted them to its levels and r²SCAN's", "program": "The DFT code and BoltzTraP2 26.3.1", "known_error": "In our only tests with gaps over 1 eV in r²SCAN, on three oxides and TiCoSb, whose gaps reach 2.2 eV, it fell short of all 14 measured coefficients, typically by a third."}, "notes": ["BoltzTraP2 interpolated the bands from 216 k-points that symmetry leaves distinct, and misses further points near the edges by about 1 meV.", "Each mass is that of one parabolic band with as many electrons and the same conductivity or Seebeck coefficient.", "The values without an axis are for grains of all orientations side by side. In so low a symmetry the axes are the conductivity's principal ones, which are found anew at each doping and temperature.", "While one sign of carrier conducts, the coefficient depends on how the relaxation time changes with energy, and not on its length. The second set of values has scattering in proportion to the density of states, which in doped crystals missed measurements by more, nearly always falling short, and sometimes had the wrong sign.", "The highest power factor is sought among the dopings of 10¹⁷ to 10²¹ per cm³ that give the coefficient the carriers' own sign, and leave the Fermi level within 0.5 eV of the gap.", "Doping only moves the Fermi level in the static crystal's bands, which is crude at 10²¹ per cm³. Phonon drag and polarons are left out, and whether the crystal can be so doped or so heated isn't calculated.", "The remaining notes are on the crystal's structure and ground state.", "The gap of a halide in r²SCAN is typically 25 to 35% too narrow, by our tests."], "structure": {"cell": {"a": 10.153, "b": 7.664, "c": 4.724, "beta": 109.25}, "sites": [["Sr", "4i", 0.3398, 0, 0.6407], ["Sn", "2a", 0, 0, 0], ["F", "4i", 0.1185, 0, 0.7514], ["F", "4i", 0.4098, 0, 0.1911], ["F", "8j", 0.1285, 0.1781, 0.2549]], "relaxed_in": "r²SCAN", "starting_structure": "a calculated one from the Alexandria database"}, "values": {"net_doping_per_cm3": [1e+18, 1e+19, 1e+20, 1e+21], "seebeck_coefficient_microvolt_per_K": {"300 K": [-452, -258, -96, -23], "600 K": [-544, -347, -163, -45], "900 K": [-597, -400, -210, -66]}, "seebeck_coefficient_with_scattering_by_density_of_states_microvolt_per_K": {"300 K": [-401, -211, -64, -5], "600 K": [-491, -296, -118, -10], "900 K": [-542, -345, -158, -18]}, "seebeck_coefficient_by_axis_microvolt_per_K": {"best conducting": {"300 K": [-452, -259, -96, -23], "600 K": [-544, -347, -164, -45], "900 K": [-598, -400, -210, -63]}, "second": {"300 K": [-453, -259, -97, -25], "600 K": [-545, -348, -165, -49], "900 K": [-600, -402, -212, -72]}, "third": {"300 K": [-451, -257, -95, -21], "600 K": [-541, -345, -161, -42], "900 K": [-594, -397, -207, -61]}}, "conductivity_over_relaxation_time_1e18_per_ohm_m_s": {"300 K": [0.038, 0.38, 3.6, 28], "600 K": [0.036, 0.36, 3.5, 27], "900 K": [0.034, 0.34, 3.3, 26]}, "conductivity_over_relaxation_time_by_axis_1e18_per_ohm_m_s": {"best conducting": {"300 K": [0.044, 0.44, 4.2, 32], "600 K": [0.042, 0.42, 4.1, 31], "900 K": [0.04, 0.4, 3.9, 30]}, "second": {"300 K": [0.041, 0.4, 3.9, 31], "600 K": [0.039, 0.39, 3.8, 30], "900 K": [0.037, 0.37, 3.6, 29]}, "third": {"300 K": [0.03, 0.3, 2.8, 20], "600 K": [0.028, 0.28, 2.7, 20], "900 K": [0.026, 0.26, 2.5, 19]}}, "fermi_level_above_the_conduction_band_bottom_eV": {"300 K": [-0.07, -0.01, 0.1, 0.43], "600 K": [-0.2, -0.08, 0.08, 0.42], "900 K": [-0.35, -0.17, 0.04, 0.4]}, "conductivity_mass_in_electron_masses": {"300 K": [0.74, 0.74, 0.77, 1.0], "600 K": [0.78, 0.78, 0.8, 1.0], "900 K": [0.82, 0.82, 0.85, 1.1]}, "seebeck_mass_in_electron_masses": {"300 K": [0.73, 0.73, 0.74, 0.77], "600 K": [0.74, 0.74, 0.75, 0.76], "900 K": [0.75, 0.75, 0.75, 0.75]}, "highest_power_factor_over_relaxation_time_1e10_W_per_m_K2_s": {"300 K": 3.5, "600 K": 9.5, "900 K": 16}, "doping_at_that_power_factor_per_cm3": {"300 K": 6e+19, "600 K": 1e+20, "900 K": 2e+20}, "seebeck_coefficient_at_that_power_factor_microvolt_per_K": {"300 K": -130, "600 K": -137, "900 K": -146}, "gap_of_these_bands_eV": 6.85}, "ground_state": {"method": "r²SCAN", "program": "dft", "energy_above_hull_meV_per_atom": 8, "magnetic_order": "none"}, "notes_on_the_results": {"notes": ["The bands are r²SCAN's, corrected by a fit to HSE06's own levels at 44 k-points. Near the edges the fit misses a point that is left out of it by about 1 meV, on average.", "The bands have a gap of 6.85 eV, against a gap of 5.47 eV in r²SCAN with spin–orbit coupling.", "Within 0.3 eV of their bottom, the conduction bands have minima at Γ (one valley)."]}, "run_times": {"this_property": ["r²SCAN+SOC single point with band energies, 6 runs (11 atoms, 60 k-points): from 8 s (bands at 12 k-points) to 28 s (bands at 146 k-points) on 16 vCPUs (AMD EPYC), summing to 83 s.", "Gaussian-process model of a hybrid's correction to the bands, 3 runs: 1 to 2 s each on 4 vCPUs (Intel Xeon), summing to 4 s.", "HSE06+SOC single point with band energies, 2 runs (11 atoms, 30 k-points, light settings): 59 s (bands at 14 k-points) and 71 s (bands at 18 k-points) on 16 vCPUs (AMD EPYC).", "BoltzTraP2, band interpolation and Boltzmann transport (11 atoms, 8 bands, 216 irreducible k-points): 5 s on 4 vCPUs (Intel Xeon).", "BoltzTraP2, band interpolation and search for valleys (11 atoms, 8 bands, 216 irreducible k-points): 2 s on 4 vCPUs (Intel Xeon).", "Together these used 58 vCPU-minutes."]}}